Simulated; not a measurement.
{"formula": "GdBi2O4I", "space_group": "P4/mmm", "property": "electronic permittivity and Born charges", "method": {"name": "HSE06 perturbation theory, with the ions held, on the structure from r²SCAN, in its magnetic order", "program": "dft", "known_error": "In our tests of HSE06 on 15 magnetic insulators, beside four in which it gave no value or didn't finish, the electronic permittivity was typically 6% from the measured one, and no crystal's mean error was much over 10%, except in two compounds of Eu, whose values were 20 and 51% too high."}, "notes": ["The indices and the reflectance, at normal incidence, hold well below the gap and above the vibrations, and the polarisability is by Clausius and Mossotti's relation. A single permittivity is a mean over directions, and the single index and the reflectance follow from the mean electronic permittivity. The principal indices are listed lowest first, and the birefringence is their spread.", "Tensors have x along a and y in the plane of a and b, and a Born tensor is that of the atom at its site's listed position, with a row for each direction of the field.", "The structure's stability wasn't tested in HSE06.", "The values leave out spin–orbit coupling.", "The remaining notes are on the crystal's structure and ground state.", "The gap in r²SCAN is typically 20 to 30% too narrow, by our tests.", "With spin–orbit coupling a gap in r²SCAN is usually too narrow, so it needn't be nearer the real one than the gap without.", "r²SCAN can choose the wrong magnetic order, or give one to a crystal that really has none."], "caution": "Some of these results are doubtful; see the notes after them.", "structure": {"cell": {"a": 3.936, "c": 9.703}, "sites": [["Gd", "1a", 0, 0, 0], ["Bi", "2h", 0.5, 0.5, 0.256], ["O", "4i", 0, 0.5, 0.1448], ["I", "1b", 0, 0, 0.5]], "relaxed_in": "r²SCAN", "starting_structure": "a measured one from the Crystallography Open Database"}, "values": {"electronic_permittivity": 5.72, "refractive_index": 2.39, "principal_refractive_indices": [2.266, 2.452, 2.452], "birefringence": 0.186, "reflectance_below_the_gap": 0.168, "electronic_polarisability_Å3_per_formula_unit": 21.9, "electronic_permittivity_tensor": [[6.01, 0, 0], [0, 6.01, 0], [0, 0, 5.13]], "born_charges_e": [{"site": "Gd", "mean": 4.38, "tensor": [[3.74, 0, 0], [0, 3.74, 0], [0, 0, 5.65]]}, {"site": "Bi", "mean": 4.56, "tensor": [[5.32, 0, 0], [0, 5.32, 0], [0, 0, 3.05]]}, {"site": "O", "mean": -2.92, "tensor": [[-4.05, 0, 0], [0, -2.24, 0], [0, 0, -2.48]]}, {"site": "I", "mean": -1.82, "tensor": [[-1.81, 0, 0], [0, -1.81, 0], [0, 0, -1.84]]}]}, "ground_state": {"method": "r²SCAN", "program": "dft", "energy_above_hull_meV_per_atom": 0, "magnetic_order": "antiferromagnetic"}, "notes_on_the_results": {"notes": ["Those differ slightly, which adds to the error of any difference between the runs, and can by itself fail a check.", "The field's first k-mesh was too coarse, so HSE06's response is from a finer one."]}, "run_times": {"this_property": ["HSE06 single point (16 atoms, 16 k-points, spin-polarised): 24 s on 16 vCPUs (AMD EPYC).", "HSE06 DFPT permittivity and Born charges with their ground state (16 atoms, 16 k-points, spin-polarised): 9.5 min on 32 vCPUs (AMD EPYC).", "PBEsol single point, 2 runs (16 atoms, spin-polarised): 11 s (36 k-points) and 20 s (128 k-points) on 4 vCPUs (AMD EPYC).", "PBEsol single point with band energies (16 atoms, 128 k-points, bands at 43 k-points, spin-polarised): 12 s on 16 vCPUs (AMD EPYC).", "PBEsol single point with band energies (16 atoms, 128 k-points, bands at 13 k-points, spin-polarised): 22 s on 4 vCPUs (AMD EPYC).", "PBEsol DFPT permittivity and Born charges with their ground state (16 atoms, 16 k-points, spin-polarised): 2.4 min on 4 vCPUs (AMD EPYC).", "PBEsol DFPT permittivity and Born charges with their ground state (16 atoms, 75 k-points, 196-point k-mesh for the density and further k-points of its own for the field's response, spin-polarised): 99 s on 16 vCPUs (AMD EPYC).", "HSE06 DFPT permittivity and Born charges with their ground state (16 atoms, 75 k-points, further k-points of its own for the field's response, spin-polarised): 7.3 min on 32 vCPUs (AMD EPYC).", "Together these used 9.8 vCPU-hours."]}}